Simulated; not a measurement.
{"formula": "Sc8CoNi2", "space_group": "C2/m", "property": "relaxed structure and formation energy", "method": {"name": "r²SCAN", "program": "dft", "known_error": "On magnetic metals in our tests, it missed measured formation enthalpies by 0.08 eV per atom and volumes by 2% on average. Its competing phases and elements may have used any of our builds. Put on one zero, their energies agreed within 0.13 meV per atom in nine of ten, but about one magnetic run in fifty ended in another state."}, "notes": ["A learned potential took the relaxation's first steps, and DFT finished it. No distortion of lower symmetry was looked for, except any that an order of spins or orbitals brings, so the crystal may be unstable against one.", "The hull is built from a list of measured and predicted phases of these elements, in the same method. Most of those were relaxed by a learned potential and then loosely by DFT, which in a few left the potential's cell as it was.", "In our tests the cohesive energies of 22 transition metals missed by 0.4 eV per atom on average, and a compound carries its elements' errors in proportion.", "The states at the Fermi level are averaged over about 0.1 eV.", "A label such as Sc1 counts that element's sites, in the structure's order.", "The formation energy is relative to hcp Sc (ferromagnetic in r²SCAN, unlike the real metal; the moments lower that metal by about 40 meV per Sc atom), ferromagnetic fcc Co (lower in r²SCAN than its usual form) and ferromagnetic fcc Ni.", "Our list of phases has no other structure of this formula, so none was compared.", "r²SCAN puts the magnetic metals Cr, Fe and Co too low in energy beside many of their compounds, so one that has been made can seem unstable, most of all where that element is among its competing phases. In our tests, the formation energies of CoSb, Co₂P, Zr₂Co, HfCo₂, FeGe, FeSi and Cr₃Si lay about 0.1 to 0.2 eV per atom above measured ones, but those of Pt's alloys with Cr or Fe (CrPt₃, FePt, FePt₃ and Fe₃Pt) lay about as far below.", "r²SCAN can give a metal moments that are too large, or that the real one lacks, and can choose the wrong order."], "caution": "Some of these results are doubtful; see the notes after them.", "structure": {"cell": {"a": 15.629, "b": 4.671, "c": 6.19, "beta": 108.97}, "sites": [["Sc", "4i", 0.0968, 0, 0.4467], ["Sc", "4i", 0.1696, 0, 0.9714], ["Sc", "4i", 0.3036, 0, 0.6923], ["Sc", "4i", 0.4676, 0, 0.2068], ["Co", "2a", 0, 0, 0], ["Ni", "4i", 0.318, 0, 0.304]], "relaxed_in": "r²SCAN", "before_relaxation": {"source": "a calculated one from the Alexandria database", "space_group": "C2/m", "cell": {"a": 15.638, "b": 4.673, "c": 6.199, "beta": 108.75}, "sites": [["Sc", "4i", 0.0952, 0, 0.4438], ["Sc", "4i", 0.1681, 0, 0.9707], ["Sc", "4i", 0.3026, 0, 0.692], ["Sc", "4i", 0.4682, 0, 0.2066], ["Co", "2a", 0, 0, 0], ["Ni", "4i", 0.3178, 0, 0.3012]]}}, "values": {"formation_energy_eV_per_atom": -0.238, "energy_above_hull_meV_per_atom": 3, "cohesive_energy_eV_per_atom": 4.44, "band_gap_eV": 0.0, "states_at_fermi_level_per_eV_per_atom": 0.81, "unenhanced_sommerfeld_coefficient_mJ_per_K2_per_mol_of_atoms": 1.91, "density_g_per_cm3": 4.17, "volume_Å3_per_atom": 19.43, "magnetic_order": "ferrimagnetic", "kind_of_order_is_decided_in_this_method": false, "net_moment_μB_per_formula_unit": 0.17, "dimensions_of_bonding": 3, "is_polar": false, "nearest_neighbours_Å": {"Sc–Ni": 2.49, "Sc–Co": 2.69}, "neighbours": {"Sc1": "1 Co at 2.69 Å, 2 Ni at 2.88 Å and 10 Sc at 3.07 to 3.53 Å", "Sc2": "3 Ni (1 at 2.55 and 2 at 2.93 Å), 1 Co at 2.71 Å and 9 Sc at 3.07 to 3.48 Å", "Sc3": "3 Ni (1 at 2.49 and 2 at 3.02 Å) and 10 Sc at 3.07 to 3.42 Å", "Sc4": "1 Ni at 2.60 Å, 2 Co at 2.79 Å and 10 Sc at 3.05 to 3.53 Å", "Co": "8 Sc (2 at 2.69, 2 at 2.71 and 4 at 2.79 Å) [cube]", "Ni": "9 Sc at 2.49 to 3.02 Å"}, "lowest_mixture_of_other_formulas": [{"formula": "Sc3Ni", "space_group": "Pnma", "share_of_atoms": 0.606, "formation_energy_eV_per_atom": -0.257, "structure_is_by_analogy": true}, {"formula": "Sc4Co3Ni", "space_group": "P4/mmm", "share_of_atoms": 0.242, "formation_energy_eV_per_atom": -0.351, "structure_is_from": "Alexandria"}, {"formula": "Sc", "share_of_atoms": 0.151}], "energy_above_that_mixture_meV_per_atom": 3}, "notes_on_the_results": {"notes": ["The relaxed crystal is itself among the listed phases, one from Alexandria.", "The magnetic order is undecided, since the lowest states are too close to rank with confidence."]}, "run_times": {"relaxation_and_ground_state": ["The learned potential PET-OMat, first guess at the structure, which DFT may not use (11 atoms): 12 s on 4 vCPUs (AMD EPYC).", "r²SCAN single point, 2 runs (11 atoms): 22 s (48 k-points, spin-polarised) and 24 s (243 k-points, light settings) on 4 vCPUs (AMD EPYC).", "r²SCAN single point, 14 runs (spin-polarised): from 17 s (11 atoms, 243 k-points, light settings) to 1.8 min (44 atoms, 60 k-points, light settings) on 16 vCPUs (AMD EPYC), summing to 8.9 min.", "r²SCAN relaxation (11 atoms, 200 k-points, spin-polarised, 5 steps): 36 s on 16 vCPUs (AMD EPYC).", "r²SCAN single point with band energies (11 atoms, 480 k-points, bands at 338 k-points, spin-polarised): 56 s on 16 vCPUs (AMD EPYC).", "Together these used 2.8 vCPU-hours."]}}